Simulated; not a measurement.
{"formula": "La4Y11S22", "space_group": "C2/m", "property": "Bader charges", "method": {"name": "r²SCAN, with Bader's analysis of the density", "program": "our DFT code", "known_error": "In our tests on over 100 crystals, our DFT code's and VASP's mean charges of an element differed by 0.01 e in the median, and by about 0.3 e at most, in perchlorates, where our DFT code's match a calculation with all the electrons."}, "notes": ["Sites are numbered by element in the order of the structure's list, and are given only where an element's atoms differ by 0.05 e or more.", "A Bader charge is not an oxidation state: in a salt it's usually smaller, and in an alloy it also counts how the atoms share the space.", "Our own script averages the atoms' charges, and gives any maximum of the density on a bond between two like atoms of a non-metal or metalloid to those atoms.", "Electrons between the atoms, as in an electride, count as an atom's unless the density has a maximum there."], "structure": {"cell": {"a": 39.468, "b": 3.992, "c": 11.433, "beta": 91.72}, "sites": [["La", "4i", 0.1046, 0, 0.0105], ["La", "4i", 0.3672, 0, 0.349], ["Y", "2a", 0, 0, 0], ["Y", "4i", 0.0701, 0, 0.3597], ["Y", "4i", 0.2025, 0, 0.9413], ["Y", "4i", 0.2637, 0, 0.3518], ["Y", "4i", 0.3418, 0, 0.7001], ["Y", "4i", 0.4618, 0, 0.2707], ["S", "4i", 0.0079, 0, 0.2406], ["S", "4i", 0.0874, 0, 0.7525], ["S", "4i", 0.1354, 0, 0.4509], ["S", "4i", 0.1688, 0, 0.1504], ["S", "4i", 0.1893, 0, 0.6905], ["S", "4i", 0.2551, 0, 0.1192], ["S", "4i", 0.2799, 0, 0.5901], ["S", "4i", 0.3499, 0, 0.0927], ["S", "4i", 0.4069, 0, 0.788], ["S", "4i", 0.4429, 0, 0.4926], ["S", "4i", 0.4534, 0, 0.0312]], "relaxed_in": "r²SCAN", "starting_structure": "a calculated one from the Materials Project"}, "values": {"mean_charges_e": {"La": 1.9, "Y": 2.03, "S": -1.36}, "charges_of_unlike_sites_e": {"S1": -1.4, "S2": -1.34, "S3": -1.38, "S4": -1.33, "S5": -1.36, "S6": -1.34, "S7": -1.39, "S8": -1.32, "S9": -1.38, "S10": -1.35, "S11": -1.39}, "mean_basin_volumes_Å3": {"La": 20.9, "Y": 14.6, "S": 29.8}}, "ground_state": {"method": "r²SCAN", "program": "our DFT code", "energy_above_hull_meV_per_atom": 0, "magnetic_order": "none"}, "notes_on_the_results": {"notes": ["The remaining notes are on the crystal's structure and ground state.", "The ground state's Fermi level lies about 0.5 eV above a gap of about 1.3 eV, with 1 electron between them for every 37 atoms."]}, "run_times": {"this_property": ["Our DFT code, r²SCAN single point with Bader charges (37 atoms, 160 k-points): 69 s on 16 vCPUs (AMD EPYC)."]}}